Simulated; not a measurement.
{"formula": "Cu2MgSiSe4", "space_group": "Pmn2_1", "property": "point defect", "of": {"defect": "Zn on Cu's site"}, "method": {"name": "r²SCAN supercell at one k-point, searched from several starting structures in PBEsol, corrected for its size, and set against HSE06's band edges, with the energies of the states that are stable or nearly so from a larger supercell of 160 atoms", "program": "VASP 6.6.1, with our DFT code for the band edges and the permittivity, and pydefect 0.10.1 for the correction", "known_error": "Twenty donors' levels were 0.15 eV from measured ones on average, but the seven deeper than 0.1 eV were 0.4 off and the worst 1.4; formation energies were 0.5 eV off for Schottky and Frenkel pairs, nearly all in halides, and a like calculation of neutral oxygen vacancies was 0.8 eV off; those tests had no larger supercell."}, "notes": ["Charges from +1 to −1 were calculated, in a supercell of 64 atoms whose images lie 12.3 Å apart. There, at one mean-value k-point, away from Γ, VASP relaxed 16 defect structures with PBEsol, and then, with r²SCAN, the best at each charge that the defect held. A relaxation stops, often at its first step in the second functional, once it is predicted to gain under 4 meV more in the first or 8 meV in the second, and that gain is counted. One that runs out of steps may have up to 50 meV left. The size correction (after Kumagai and Oba) uses a static permittivity of 8.8 to 9.3 by axis.", "Only the nearest neighbours are listed, so longer bonds may be left out.", "The remaining notes are on the crystal's structure and ground state.", "r²SCAN puts Cu's and Ag's filled d levels too high, so such a compound's gap is typically 0.6 to 1.1 eV too narrow, and can close."], "caution": "Some of these results are doubtful; see the notes after them.", "structure": {"cell": {"a": 7.955, "b": 6.782, "c": 6.514}, "sites": [["Cu", "4b", 0.2474, 0.177, 0], ["Mg", "2a", 0, 0.3461, 0.4889], ["Si", "2a", 0, 0.6764, 0.9913], ["Se", "2a", 0, 0.3533, 0.8868], ["Se", "2a", 0, 0.6967, 0.344], ["Se", "4b", 0.2315, 0.8409, 0.8678]], "relaxed_in": "r²SCAN", "starting_structure": "a measured one from the Crystallography Open Database"}, "values": {"host_band_gap_eV": 2.1, "stable_charges": [1, 0], "further_charges_may_be_stable": true, "transition_levels": [{"charges": "+1/0", "above_valence_band_eV": null, "below_conduction_band_eV": null}], "formation_energy_with_fermi_level_at_valence_band_top_eV": {"+1": -0.19, "0": null, "-1": 4.08}, "formation_energy_with_fermi_level_in_mid_gap_eV": 0.86, "growth_for_these_energies": {"favours_the_defect": "most", "chemical_potentials_from_elements_at_0_K_eV": {"Zn": -1.08, "Cu": 0.0}, "in_equilibrium_with": ["the phases into which the crystal would decompose, in its place", "elemental Cu", "solid Cu₃SiSe₄ from OQMD", "solid Cu₄Si from our own calculations", "solid ZnSe from the Materials Project"]}}, "ground_state": {"method": "r²SCAN", "program": "our DFT code", "energy_above_hull_meV_per_atom": 14, "magnetic_order": "none"}, "notes_on_the_results": {"notes": ["Aligned by the mean electrostatic potential, HSE06's valence-band top lies 0.65 eV below r²SCAN's, and its conduction-band bottom 0.11 eV above r²SCAN's, whose gap is 1.34 eV with the supercell's settings. Unless it is said below, a deep level stays put while those edges move, so its depth changes by that edge's shift.", "With r²SCAN, VASP also relaxed the states that are stable or nearly so in a larger supercell, of 160 atoms whose images lie 15.9 Å apart, and corrected them likewise. That changed their energies by −0.01 eV at +1, +0.03 eV at 0 and +0.10 eV at −1. The results include those changes, while the structures and any other state's energy are the first cell's. Counting from the valence-band top, the first cell alone gave (+1/0) not settled; (0/−1) not settled.", "The level (+1/0) isn't settled: at a charge of 0, the search for a trapped electron found only one that has at most a quarter of its orbital on any one atom, and whose depth this method can't give. It isn't known whether the defect can turn negative.", "At a charge of +1, it has 4 Se at 2.46 to 2.49 Å, where Cu had 4 Se at 2.40 to 2.44 Å.", "At a charge of −1 it or the atoms near it can rearrange, but the best such structure that was found misses being stable by 0.10 eV where it comes nearest: it has 1 Cu at 2.50 Å, 3 Se at 2.52 to 2.69 Å, 1 Mg at 2.94 Å and 1 Si at 3.00 Å, where Cu had 4 Se at 2.40 to 2.44 Å (of which 1 Se is now 4.08 Å away), and lies 1.8 Å off the site.", "These energies put the crystal 14 meV per atom above its competing phases of other formulas, which is within the functional's error, so it is taken as level with them, which narrows the chemical potentials' range or fixes them.", "These further numbers aren't settled. By r²SCAN's own states, at +1, 0 and −1, (+1/0) lies 0.27 eV inside the conduction band. At a charge of 0 the search for a trapped electron found one that is bound by 0.19 eV, but only 25% of it lies on its leading atom. The distortion that traps the electron costs 0.49 eV, so that its light would peak at 1.42 eV.", "These numbers aren't settled, and are only for information. With the Fermi level at the valence-band top, the formation energy came out at 1.88 eV or less at a charge of 0. A bound isn't a run's energy, but that of the next charge with a weakly bound carrier added.", "With the Fermi level less than 0.19 eV above the valence-band top its energy is below zero, so it would form until it had pushed the Fermi level back."]}, "run_times": {"this_property": ["Our DFT code, r²SCAN single point (16 atoms, 36 k-points): 23 s on 4 vCPUs (AMD EPYC).", "Our DFT code, HSE06 single point with band energies (16 atoms, 54 k-points, bands at 5 k-points): 5.0 min on 16 vCPUs (AMD EPYC).", "Our DFT code, r²SCAN single point with band energies (16 atoms, 54 k-points, bands at 4 k-points): 20 s on 4 vCPUs (AMD EPYC).", "Our DFT code, r²SCAN DFPT Γ-point phonons, permittivity and Born charges with their ground state (16 atoms, 72 k-points, further k-points of its own for the field's response): 10 min on 4 vCPUs (Intel Xeon 6975P-C).", "pydefect, finite-size charge corrections, 23 runs: 2 to 4 s each on 4 vCPUs (AMD EPYC), summing to 65 s.", "Its runs, timed or not, include those on the perfect crystal, and any on an element, but not those behind its hull of competing phases."]}}